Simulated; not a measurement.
{"formula": "Ba6IrAgAu2", "space_group": "R3", "property": "relaxed structure and formation energy", "method": {"name": "r²SCAN", "program": "our DFT code", "known_error": "On alloys and other crystals with few anions or none in our tests, it missed measured formation enthalpies by 0.05 eV per atom and volumes by 1.5% on average. Its competing phases and elements may have used any of our builds. Put on one zero, their energies agreed within 0.13 meV per atom in nine of ten, but about one magnetic run in fifty ended in another state."}, "notes": ["A learned potential took the relaxation's first steps, and DFT finished it. No distortion of lower symmetry was looked for, except any that an order of spins or orbitals brings, so the crystal may be unstable against one.", "The values with spin–orbit coupling rest on a further run, with no atom moved. All the others leave it out. In our tests on six compounds, our DFT code and VASP differed by 0.01 eV per atom on average in the coupling's effect on the formation energy.", "The hull is built from a list of measured and predicted phases of these elements, in the same method. Most of those were relaxed by a learned potential and then loosely by DFT, which in a few left the potential's cell as it was.", "In our tests the cohesive energies of 22 transition metals missed by 0.4 eV per atom on average, and a compound carries its elements' errors in proportion.", "The states at the Fermi level are averaged over about 0.1 eV.", "A label such as Ba1 counts that element's sites, in the structure's order.", "The formation energy is relative to bcc Ba, fcc Ir, fcc Ag and fcc Au.", "Our list of phases has no other structure of this formula, so none was compared."], "structure": {"cell": {"a": 8.065, "c": 22.732}, "sites": [["Ba", "9b", -0.0002, 0.3114, 0], ["Ba", "9b", 0.0287, 0.67, 0.8234], ["Ir", "3a", 0, 0, 0.0759], ["Ag", "3a", 0, 0, 0.5791], ["Au", "3a", 0, 0, 0.2539], ["Au", "3a", 0, 0, 0.7434]], "relaxed_in": "r²SCAN", "before_relaxation": {"source": "a calculated one from the Alexandria database", "space_group": "R3", "cell": {"a": 8.147, "c": 22.889}, "sites": [["Ba", "9b", 0.0003, 0.313, 0], ["Ba", "9b", 0.0267, 0.6698, 0.8238], ["Ir", "3a", 0, 0, 0.0767], ["Ag", "3a", 0, 0, 0.5789], ["Au", "3a", 0, 0, 0.2535], ["Au", "3a", 0, 0, 0.7439]]}}, "values": {"formation_energy_eV_per_atom": -0.426, "energy_above_hull_meV_per_atom": 35, "cohesive_energy_eV_per_atom": 3.33, "band_gap_eV": 0.0, "states_at_fermi_level_per_eV_per_atom": 0.54, "unenhanced_sommerfeld_coefficient_mJ_per_K2_per_mol_of_atoms": 1.26, "density_g_per_cm3": 5.91, "volume_Å3_per_atom": 42.68, "magnetic_order": "none", "formation_energy_with_spin_orbit_eV_per_atom": -0.406, "band_gap_with_spin_orbit_eV": 0.0, "states_at_fermi_level_with_spin_orbit_per_eV_per_atom": 0.54, "dimensions_of_bonding": 3, "is_polar": true, "nearest_neighbours_Å": {"Ba–Ir": 3.05, "Ba–Au": 3.28, "Ba–Ag": 3.42}, "neighbours": {"Ba1": "1 Ir at 3.05 Å, 2 Au at 3.28 and 3.32 Å and 1 Ag at 3.42 Å", "Ba2": "1 Ir at 3.08 Å, 2 Au at 3.31 and 3.33 Å and 1 Ag at 3.47 Å", "Ir": "6 Ba (3 at 3.05 and 3 at 3.08 Å) [octahedron]", "Ag": "6 Ba (3 at 3.42 and 3 at 3.47 Å)", "Au1": "6 Ba (3 at 3.31 and 3 at 3.32 Å) [octahedron, angles 80 to 95°]", "Au2": "6 Ba (3 at 3.28 and 3 at 3.33 Å)"}, "shortest_distances_of_other_pairs_Å": {"Ag–Au": 3.74}, "lowest_mixture_of_other_formulas": [{"formula": "Ba4AgAu3", "space_group": "Pm", "share_of_atoms": 0.4, "formation_energy_eV_per_atom": -0.66, "structure_is_from": "OQMD"}, {"formula": "Ba4Ir", "space_group": "Cmmm", "share_of_atoms": 0.325, "formation_energy_eV_per_atom": -0.211, "structure_is_from": "OQMD"}, {"formula": "Ba2AgAu", "space_group": "Pmc2_1", "share_of_atoms": 0.2, "formation_energy_eV_per_atom": -0.529, "structure_is_from": "OQMD"}, {"formula": "Ba8Ir7", "space_group": "P-6m2", "share_of_atoms": 0.075, "formation_energy_eV_per_atom": -0.312, "structure_is_from": "our own calculations"}], "energy_above_that_mixture_meV_per_atom": 35}, "notes_on_the_results": {"notes": ["No lower state came from starting with parallel spins."]}, "run_times": {"relaxation_and_ground_state": ["The learned potential PET-MAD, first guess at the structure, which DFT may not use (10 atoms): 12 s on 4 vCPUs (AMD EPYC).", "Our DFT code, r²SCAN single point, 2 runs (10 atoms): 16 s (98 k-points, light settings) and 54 s (25 k-points, spin-polarised) on 4 vCPUs (AMD EPYC).", "Our DFT code, r²SCAN single point, 2 runs (10 atoms, 98 k-points, spin-polarised, light settings): 16 s each on 16 vCPUs (AMD EPYC).", "Our DFT code, r²SCAN relaxation, 2 runs (10 atoms): 17 s (6×6×6 k-mesh, 2 steps) and 20 s (100 k-points, 6 steps) on 16 vCPUs (AMD EPYC).", "Our DFT code, r²SCAN single point with band energies (10 atoms, 100 k-points, bands at 90 k-points): 18 s on 16 vCPUs (AMD EPYC).", "Our DFT code, r²SCAN single point with density of states (10 atoms, 4×4×4 k-mesh, 8×8×8 k-mesh for the density of states): 17 s on 16 vCPUs (AMD EPYC).", "Our DFT code, r²SCAN+SOC single point with density of states (10 atoms, 4×4×4 k-mesh, 8×8×8 k-mesh for the density of states): 63 s on 16 vCPUs (AMD EPYC).", "Together these used 50 vCPU-minutes."]}}